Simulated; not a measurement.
{"property": "hyperfine couplings of a paramagnetic defect, as ESR and ENDOR would see them", "host": "bixbyite Y₂O₃", "formula": "Y2O3", "defect": "N on a site of O next to an interstitial H", "symbol": "N_O–H_i", "charge": 1, "spin_S": "1/2", "method": "Every coupling is calculated by DFT, and not measured, in the plane-wave PAW program VASP 6.6.1 (a patched build), with the tensors as in Szász, Hornos, Marsman and Gali (Phys. Rev. B 88, 075202). Each is under its method's name: the screened hybrid HSE06; DD-PBE0, an unscreened hybrid with a share of 1/ε∞ = 0.267 of exact exchange (with ε∞ from r²SCAN in our DFT code); the meta-GGA r²SCAN; or the GGA PBEsol. With less exact exchange a trapped carrier tends to spread further. The cell has 160 sites, on r²SCAN's lattice from our DFT code, with the Γ point alone, a cutoff of 400 eV and the PAW files H, N, O and Y_sv. The starting structure and the spin came from an earlier search over sites, shapes and spins, in r²SCAN and HSE06 in our DFT code. HSE06 relaxed it at that spin, aiming at forces under 0.05 eV/Å. Each method was then made self-consistent at that one structure and spin, from HSE06's orbitals. The contact term includes VASP's perturbative term for the core's polarisation at N and O, which VASP finds with a GGA's potential in every method. It leaves out the frozen core's polarisation at Y. The calculation is scalar-relativistic, with no spin–orbit coupling, and so has no g shift and no orbital term. It has no vibrations either. Nuclear spins, moments and abundances are from EasySpin's table, after Stone (IAEA INDC(NDS)-0658 and 0650).", "lab_check": "For nuclei other than transition-metal guests' own, the method passed its check against 73 measured couplings of 45 centres: HSE06's median error in a coupling's size was 7%, with 65 within 30%. DD-PBE0's was 7%, r²SCAN's 10% and PBEsol's 19%. HSE06's median error in 16 measured quadrupole couplings' sizes was 8%, and 58 of 71 centres had the point group of their source's model. Signs weren't checked, and many of the measured values were read from abstracts or from others' tables. Another 8 measured centres have no finished calculation.", "known_error": "In tests in HSE06 on a few centres, the largest coupling of the atom with the most spin changed by up to 7% in a cell twice as large (5 centres, in SiC, AlN, Si₃N₄ and HfO₂), by up to 3% with a higher cutoff and finer grids (9 centres), and by under 1% when relaxed further (10). In the first two of those tests, weaker couplings changed by up to 11% and 6%. All of those were at the Γ point. For five more centres in smaller cells of InGaZnO₄, In₂O₃ and ZnO, three of them at a mean-value point, the higher cutoff and finer grids changed none by over 4%. In narrower gaps the spin reaches further, and the errors are larger: for Se⁺ in Si, in PBEsol, 512 sites on a mesh changed the nearest Si's coupling by about 20%, and a weaker one by over a factor of two. Each PAW file was tested on a few small radicals or free ions, against all-electron X2C in PySCF in the same functional, with the coupling's operator by our own code. Each isotope below has VASP's error in a for the worst test with s-like spin, and for the worst with pure p or d spin, whose a comes from polarisation alone, where there was such a test. Those errors are percentages of the all-electron HSE06 value, and a positive one lies on the side away from zero. With p or d spin, much of r²SCAN's and PBEsol's difference from HSE06 in a is this error in the core's treatment, so b and the atoms' spins compare the functionals more fairly. The field gradients weren't tested in that way. Quadrupole couplings of B, Zn, Ga, Ge and In may be somewhat off. Searching 61 defects again, with three times the random moves, found a lower state at 7 of their 183 stable charges (4%).", "definitions": "Couplings are for H = S·A·I, with the state's whole spin S, and include the sign of the isotope's magnetic moment. The isotropic part a is the contact term. The axial part b is half of the dipolar principal value of largest size, so an axial tensor has a + 2b along its axis and a − b across it. At g = 2, 28.0 MHz splits a line by 1 mT. Vzz is the electric field gradient's principal value of largest size, and η is |Vxx − Vyy|/|Vzz|. In the methods other than HSE06, b and Vzz are from the principal values whose axes lie nearest to HSE06's. An atom's spin is the net spin, in electrons, of all the space that is nearer to it than to any other atom, so a vacancy's is shared among its neighbours. The parts by angular momentum are those within its PAW sphere, which misses much of a diffuse orbital and can take in some of a neighbour's. Places are in Å from the defect's middle. They and the axes are in the Cartesian frame of the primitive cell below. A small v is a vacancy.", "notes": ["In the search this charge was never the lowest, at any Fermi level in the gap, so it would be seen only out of equilibrium, as after light or irradiation."], "structure_in_HSE06": {"in_words": "One N lies on a 4-fold site of O, with 1 H at 1.04 Å, 4 Y at 2.40 to 2.60 Å and 5 O at 2.72 to 3.05 Å. One H lies between the sites, with 1 N at 1.04 Å, 1 O at 2.05 Å and 1 Y at 2.43 Å. Those two atoms are 1.04 Å apart.", "atoms_as_element_x_y_z_spin": ["N -0.34 0.22 0.32 0.73", "H 0.34 -0.22 -0.32 0.05", "O 1.78 0.40 -1.64 0.01", "Y 0.39 -1.09 2.19 0.00", "Y 0.73 2.15 -0.70 0.03", "Y -2.14 -1.07 -0.69 0.00", "Y -2.01 1.66 1.70 0.00", "O 1.94 -2.05 0.88 0.00", "O -0.95 -2.39 0.77 0.12", "O -0.64 -2.03 -2.11 0.00", "O -0.92 0.47 3.27 0.00", "O -0.59 3.18 0.85 0.02", "O -3.35 0.05 0.86 0.01", "Y 3.33 -1.00 -0.62 0.00", "Y 0.65 -3.29 -0.62 0.00", "Y 0.99 -0.99 -3.29 0.00"]}, "spin_on_all_atoms_by_element": {"HSE06": {"H": 0.05, "N": 0.73, "O": 0.2, "Y": 0.02}, "DD-PBE0": {"H": 0.05, "N": 0.74, "O": 0.18, "Y": 0.03}, "r²SCAN": {"H": 0.04, "N": 0.69, "O": 0.25, "Y": 0.02}, "PBEsol": {"H": 0.04, "N": 0.58, "O": 0.36, "Y": 0.02}}, "isotopes": {"¹⁴N": {"I": "1", "γ/2π_MHz/T": 3.078, "Q_barn": 0.02044, "natural_abundance_percent": 99.632, "tests_on_radicals": {"with s-like spin": {"all_electron_a_in_HSE06_MHz": 127, "VASP's_error_percent": {"HSE06": 2, "r²SCAN": 13, "PBEsol": 5}}, "with pure p spin": {"all_electron_a_in_HSE06_MHz": 26.2, "VASP's_error_percent": {"HSE06": 6, "r²SCAN": 67, "PBEsol": 22}}, "VASP's_error_in_b_in_HSE06_percent": 3}}, "¹H": {"I": "1/2", "γ/2π_MHz/T": 42.577, "natural_abundance_percent": 99.9885, "tests_on_radicals": {"with s-like spin": {"all_electron_a_in_HSE06_MHz": 1440, "VASP's_error_percent": {"HSE06": 0, "r²SCAN": 1, "PBEsol": 0}}}}, "¹⁷O": {"I": "5/2", "γ/2π_MHz/T": -5.774, "Q_barn": -0.0256, "natural_abundance_percent": 0.038, "tests_on_radicals": {"with s-like spin": {"all_electron_a_in_HSE06_MHz": -275, "VASP's_error_percent": {"HSE06": 3, "r²SCAN": 15, "PBEsol": 6}}, "with pure p spin": {"all_electron_a_in_HSE06_MHz": -58.8, "VASP's_error_percent": {"HSE06": 5, "r²SCAN": 69, "PBEsol": 19}}, "VASP's_error_in_b_in_HSE06_percent": 2}}, "⁸⁹Y": {"I": "1/2", "γ/2π_MHz/T": -2.095, "natural_abundance_percent": 100.0, "tests_on_radicals": {"with pure d spin": "none", "with s-like spin": {"all_electron_a_in_HSE06_MHz": -782, "VASP's_error_percent": {"HSE06": 3, "r²SCAN": 4, "PBEsol": 3}}, "VASP's_error_in_b_in_HSE06_percent": 8}}}, "about_the_shells": "No symmetry was imposed on the runs. The approximate point group has those of the crystal's operations that keep the nearby atoms within 0.07 Å (0.2 Å in a flexible network, if its bonds match), and the main spins and their couplings within 15%, in HSE06 or on a mesh if one was run. Spins and tensors are averaged over it, since the supercell and its k-point often have less symmetry than the defect. Where they split like nuclei by more than that, the group found is too low. A shell is the nuclei of one element that lie about as far from the defect's middle and whose principal values match within about 5% of the largest, by symmetry or by chance. Its values are their mean, and its place, neighbours and axis are those of one of them. Only the defect's own atoms, those with the most spin and the most strongly coupled are given, and none that lies nearly as close to the defect's image in the next cell. The values are for one frozen structure, whose spin can be gathered on fewer atoms than ESR finds. A real centre that hops or tunnels between like distortions shows their average, and one on another of the host's sites may differ.", "approximate_point_group": "C1", "shells": [{"nucleus": "¹⁴N", "count": 1, "role": "the defect's own and the one with the most spin in HSE06", "place_Å": "-0.34 0.22 0.32", "neighbours": "1 H at 1.04 Å and 4 Y at 2.40 to 2.60 Å", "spin_on_each_atom": {"HSE06": 0.734, "DD-PBE0": 0.744, "r²SCAN": 0.691, "PBEsol": 0.581}, "spin_in_its_sphere_in_HSE06": {"s": 0.017, "p": 0.506}, "isotropic_a_MHz": {"HSE06": 20.3, "DD-PBE0": 20.4, "r²SCAN": 40.7, "PBEsol": 13.9}, "core's_part_of_a_in_HSE06_MHz": -36.4, "axial_b_MHz": {"HSE06": 36.6, "DD-PBE0": 37.0, "r²SCAN": 35.3, "PBEsol": 28.6}, "principal_values_in_HSE06_MHz": [93.4, -16.9, -15.5], "axis_of_b_in_HSE06": "0.43 0.89 -0.17", "quadrupole_coupling_eQVzz/h_MHz": {"HSE06": 4.92, "DD-PBE0": 4.99, "r²SCAN": 4.42, "PBEsol": 3.57}, "η_in_HSE06": 0.95}, {"nucleus": "¹H", "count": 1, "role": "the defect's own", "place_Å": "0.34 -0.22 -0.32", "from_the_nearest_atom_with_the_most_spin_Å": 1.04, "neighbours": "1 N at 1.04 Å and 3 Y at 2.43 to 2.66 Å", "spin_on_each_atom": {"HSE06": 0.047, "DD-PBE0": 0.047, "r²SCAN": 0.04, "PBEsol": 0.037}, "spin_in_its_sphere_in_HSE06": {"s": -0.011, "p": 0.007}, "isotropic_a_MHz": {"HSE06": -45.3, "DD-PBE0": -46.2, "r²SCAN": -44.7, "PBEsol": -30.9}, "axial_b_MHz": {"HSE06": 24.7, "DD-PBE0": 25.0, "r²SCAN": 23.6, "PBEsol": 20.0}, "principal_values_in_HSE06_MHz": [-90.3, -49.6, 3.99]}, {"nucleus": "¹⁷O", "count": 1, "place_Å": "-0.95 -2.39 0.77", "from_the_nearest_atom_with_the_most_spin_Å": 2.72, "neighbours": "4 Y at 2.30 to 2.34 Å", "spin_on_each_atom": {"HSE06": 0.117, "DD-PBE0": 0.111, "r²SCAN": 0.13, "PBEsol": 0.16}, "spin_in_its_sphere_in_HSE06": {"s": 0.003, "p": 0.103}, "isotropic_a_MHz": {"HSE06": -20.3, "DD-PBE0": -20.3, "r²SCAN": -25.9, "PBEsol": -13.8}, "core's_part_of_a_in_HSE06_MHz": 16.7, "axial_b_MHz": {"HSE06": -19.4, "DD-PBE0": -18.7, "r²SCAN": -21.2, "PBEsol": -24.2}, "principal_values_in_HSE06_MHz": [-59.1, -0.96, -0.72], "axis_of_b_in_HSE06": "0.26 0.96 -0.14", "quadrupole_coupling_eQVzz/h_MHz": {"HSE06": -2.06, "DD-PBE0": -1.98, "r²SCAN": -2.24, "PBEsol": -2.63}, "η_in_HSE06": 0.54}, {"nucleus": "⁸⁹Y", "count": 1, "place_Å": "0.73 2.15 -0.70", "from_the_nearest_atom_with_the_most_spin_Å": 2.44, "neighbours": "5 O at 2.19 to 2.29 Å, 1 H at 2.43 Å and 1 N at 2.44 Å", "spin_on_each_atom": {"HSE06": 0.027, "DD-PBE0": 0.028, "r²SCAN": 0.024, "PBEsol": 0.023}, "spin_in_its_sphere_in_HSE06": {"s": 0.002, "p": 0.035, "d": 0.017, "f": 0.008}, "isotropic_a_MHz": {"HSE06": -19.1, "DD-PBE0": -20.2, "r²SCAN": -18.2, "PBEsol": -8.72}, "axial_b_MHz": {"HSE06": -7.88, "DD-PBE0": -7.92, "r²SCAN": -8.31, "PBEsol": -7.3}, "principal_values_in_HSE06_MHz": [-34.9, -11.4, -11.1], "axis_of_b_in_HSE06": "0.46 0.73 -0.50"}, {"nucleus": "¹⁷O", "count": 1, "place_Å": "1.94 3.29 -2.13", "from_the_nearest_atom_with_the_most_spin_Å": 4.55, "neighbours": "4 Y at 2.19 to 2.31 Å", "spin_on_each_atom": {"HSE06": 0.025, "DD-PBE0": 0.023, "r²SCAN": 0.036, "PBEsol": 0.05}, "spin_in_its_sphere_in_HSE06": {"s": 0.001, "p": 0.022}, "isotropic_a_MHz": {"HSE06": -4.28, "DD-PBE0": -4.3, "r²SCAN": -5.88, "PBEsol": -3.02}, "core's_part_of_a_in_HSE06_MHz": 3.66, "axial_b_MHz": {"HSE06": -4.29, "DD-PBE0": -4.02, "r²SCAN": -5.85, "PBEsol": -7.53}, "principal_values_in_HSE06_MHz": [-12.9, 0.04, -0.01], "axis_of_b_in_HSE06": "-0.62 -0.34 0.71", "quadrupole_coupling_eQVzz/h_MHz": {"HSE06": -0.83, "DD-PBE0": -0.86, "r²SCAN": -0.84, "PBEsol": -0.66}, "η_in_HSE06": 0.39}, {"nucleus": "¹⁷O", "count": 1, "place_Å": "-0.59 3.18 0.85", "from_the_nearest_atom_with_the_most_spin_Å": 3.02, "neighbours": "4 Y at 2.25 to 2.34 Å", "spin_on_each_atom": {"HSE06": 0.016, "DD-PBE0": 0.015, "r²SCAN": 0.018, "PBEsol": 0.022}, "spin_in_its_sphere_in_HSE06": {"p": 0.014}, "isotropic_a_MHz": {"HSE06": -2.42, "DD-PBE0": -2.45, "r²SCAN": -3.08, "PBEsol": -1.16}, "core's_part_of_a_in_HSE06_MHz": 2.22, "axial_b_MHz": {"HSE06": -2.87, "DD-PBE0": -2.8, "r²SCAN": -3.23, "PBEsol": -3.54}, "principal_values_in_HSE06_MHz": [-8.15, 0.49, 0.4], "axis_of_b_in_HSE06": "-0.02 1.00 -0.02", "quadrupole_coupling_eQVzz/h_MHz": {"HSE06": -1.08, "DD-PBE0": -1.08, "r²SCAN": -1.19, "PBEsol": -1.15}, "η_in_HSE06": 0.5}, {"nucleus": "¹⁷O", "count": 1, "place_Å": "-3.53 -2.39 -1.72", "from_the_nearest_atom_with_the_most_spin_Å": 4.6, "neighbours": "4 Y at 2.17 to 2.35 Å", "spin_on_each_atom": {"HSE06": 0.011, "DD-PBE0": 0.011, "r²SCAN": 0.016, "PBEsol": 0.023}, "spin_in_its_sphere_in_HSE06": {"p": 0.01}, "isotropic_a_MHz": {"HSE06": -2.32, "DD-PBE0": -2.34, "r²SCAN": -2.95, "PBEsol": -1.58}, "core's_part_of_a_in_HSE06_MHz": 1.68, "axial_b_MHz": {"HSE06": -2.06, "DD-PBE0": -1.94, "r²SCAN": -2.79, "PBEsol": -3.56}, "principal_values_in_HSE06_MHz": [-6.44, -0.3, -0.21], "axis_of_b_in_HSE06": "0.55 0.64 0.53", "quadrupole_coupling_eQVzz/h_MHz": {"HSE06": -0.76, "DD-PBE0": -0.77, "r²SCAN": -0.8, "PBEsol": -0.7}, "η_in_HSE06": 0.71}, {"nucleus": "⁸⁹Y", "count": 1, "place_Å": "0.39 -1.09 2.19", "from_the_nearest_atom_with_the_most_spin_Å": 2.4, "neighbours": "5 O at 2.19 to 2.34 Å, 1 N at 2.40 Å and 1 H at 2.66 Å", "spin_on_each_atom": {"HSE06": -0.001, "DD-PBE0": -0.001, "r²SCAN": -0.002, "PBEsol": -0.001}, "spin_in_its_sphere_in_HSE06": {"s": -0.001, "p": -0.001, "f": 0.002}, "isotropic_a_MHz": {"HSE06": 5.19, "DD-PBE0": 5.0, "r²SCAN": 5.08, "PBEsol": 5.26}, "axial_b_MHz": {"HSE06": -0.88, "DD-PBE0": -0.89, "r²SCAN": -0.84, "PBEsol": -0.75}, "principal_values_in_HSE06_MHz": [6.34, 5.8, 3.43], "axis_of_b_in_HSE06": "0.31 -0.63 0.72"}], "agreement_between_methods": {"about": "Each is against HSE06. The overlap is 1 − Σ|s − s′|/Σ(|s| + |s′|) over all atoms, and is 1 where their spins are the same. The counts and the mean are over the shells above that have a principal value of 5 MHz or more in HSE06, and the mean is of the changes' sizes, in the principal value whose axis lies nearest to that of HSE06's largest. DD-PBE0 has nearly HSE06's share of exact exchange in this host, so their agreement is little test.", "DD-PBE0": {"overlap_of_the_atoms'_spins": 0.99, "shells_with_the_same_sign_of_a": "8 of 8", "same_strongest_shell": true, "mean_change_in_the_largest_principal_value_percent": 2}, "r²SCAN": {"overlap_of_the_atoms'_spins": 0.95, "shells_with_the_same_sign_of_a": "8 of 8", "same_strongest_shell": true, "mean_change_in_the_largest_principal_value_percent": 16}, "PBEsol": {"overlap_of_the_atoms'_spins": 0.83, "shells_with_the_same_sign_of_a": "8 of 8", "same_strongest_shell": true, "mean_change_in_the_largest_principal_value_percent": 21}}, "host_crystal": {"space_group": "Ia-3", "primitive_cell_Å": ["5.3045 5.3045 5.3045", "5.3045 -5.3045 -5.3045", "-5.3045 5.3045 -5.3045"], "supercell_matrix": [[-1, 1, 0], [0, -1, 1], [1, 2, 1]], "nearest_image_Å": 15}, "run_times": ["a rough start in PBEsol or PBEsol+U, an HSE06 relaxation, and the couplings in HSE06 and then in the three other methods, in VASP (161 atoms): 8,382 s on 32 vCPUs (Intel Xeon)."]}